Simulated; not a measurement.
{"formula": "Y3Sn2Si2", "space_group": "C2/m", "property": "orbital make-up of the electronic states", "method": {"name": "r²SCAN, with Löwdin's projections of the states", "program": "our DFT code", "known_error": "In our tests on 61 crystals, our DFT code and VASP agreed within 0.05 eV on a centre and 1 point on a share nine times in ten, but another choice of orbitals often changes a share by 10 to 60% of itself, and typically moves a centre by 0.1 eV, or by 0.3 for an early metal's d and 0.7 for a metal's p."}, "notes": ["Our DFT code projects the states on free atoms' orbitals, made orthogonal by Löwdin's method, and our own script averages over energy, so counts and shares are approximate.", "A shell's centre is the mean energy of the middle 80% of its filled states, over all its element's atoms, and its marks are the means around their 10% and 90% points. Its count includes its share of the bonds, so a formally empty shell has one too.", "Energies are from the Fermi level, and states are counted down to −17 eV. A shell may have gaps between its marks, so its centre is a mean and needn't be a level. Weight in a distant band can pull a mark far out, and the centre too.", "Densities of states are of both spins, and are converged to about 5%, except beside narrow peaks and in dips. Those at the Fermi level are averaged over about 0.1 eV, so beside a steep edge they take in its tail.", "The rest of the states lies in shells that aren't named, such as most elements' outer s, or in no orbital, as between the atoms. Most metals' empty p shells aren't projected on, so their neighbours' counts and shares take in part of that weight.", "The d shell of Y is wide enough to take in part of the neighbours' states, so its weight in the filled states and at the Fermi level can be too high.", "These states are calculated without spin–orbit coupling, which would split Sn 5p."], "structure": {"cell": {"a": 11.108, "b": 4.275, "c": 7.811, "beta": 115.39}, "sites": [["Y", "2a", 0, 0, 0], ["Y", "4i", 0.1802, 0, 0.6537], ["Sn", "4i", 0.4571, 0, 0.6678], ["Si", "4i", 0.2935, 0, 0.0699]], "relaxed_in": "r²SCAN", "starting_structure": "a calculated one from the Alexandria database"}, "values": {"filled_shells": {"Y 4d": {"electrons_per_atom": 2.2, "centre_eV": -2.23, "lower_mark_eV": -7.1, "upper_mark_eV": -0.4}, "Sn 5s": {"electrons_per_atom": 1.3, "centre_eV": -7.79, "lower_mark_eV": -9.7, "upper_mark_eV": -4.3}, "Sn 5p": {"electrons_per_atom": 2.9, "centre_eV": -2.68, "lower_mark_eV": -5.6, "upper_mark_eV": -0.9}, "Si 3p": {"electrons_per_atom": 2.9, "centre_eV": -3.87, "lower_mark_eV": -8.2, "upper_mark_eV": -1.3}}, "states_at_the_fermi_level_per_eV_per_atom": 0.44, "mean_states_per_eV_per_atom_in_ranges_from_the_fermi_level": {"−1.5 to 0 eV": 0.49, "−0.3 to 0 eV": 0.37, "0 to 0.3 eV": 0.49, "0 to 1.5 eV": 0.46}, "shares_at_the_fermi_level_percent": {"Y 4d": 63, "Sn 5p": 15, "Si 3p": 10, "Sn 5s": 1, "the rest": 10}, "states_at_the_fermi_level_per_eV_per_atom_of_its_element": {"Y 4d": 0.64, "Sn 5s": 0.014, "Sn 5p": 0.24, "Si 3p": 0.15}}, "ground_state": {"method": "r²SCAN", "program": "our DFT code", "energy_above_hull_meV_per_atom": 69, "magnetic_order": "none"}, "notes_on_the_results": {"notes": ["Within 1.5 eV of the Fermi level the density of states, per eV and atom and averaged over about 0.1 eV, is highest (0.64) at +1.45 eV. Within 1.5 eV of the Fermi level it is lowest (0.27) at +0.40 eV."]}, "run_times": {"this_property": ["Our DFT code, r²SCAN single point with density of states (7 atoms, 10×10×10 k-mesh, 18×18×18 k-mesh for the density of states): 48 s on 16 vCPUs (AMD EPYC)."]}}